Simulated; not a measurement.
{"formula": "Hf2MoIr", "space_group": "P4/mmm", "property": "plasma frequency and Fermi velocity", "method": {"name": "r²SCAN", "program": "The DFT code and BoltzTraP2 26.3.1", "known_error": "In our tests on 28 metals, its plasma frequencies missed the measured ones by 13% in the median and were mostly too high, most of all in the magnets Fe and FeSn, at 1.7 and 2.6 times the measured."}, "notes": ["BoltzTraP2 interpolated the bands from 660 irreducible k-points. The sums over the Fermi surface are at 300 K, without spin–orbit coupling. The plasma frequency is Drude's, unscreened. All electrons are taken to have one mean free path λ, which isn't calculated. Correlations that make electrons heavier are left out."], "caution": "The crystal's structure or ground state is in some doubt; see the notes after the results.", "values": {"plasma_frequency_eV": 5.08, "rms_fermi_velocity_1e5_m_per_s": 4.97, "resistivity_times_mean_free_path_1e-16_ohm_m2": 11.0, "lowest_plasma_frequency_eV": 4.64, "highest_plasma_frequency_eV": 5.87, "resistivity_times_mean_free_path_along_best_axis_1e-16_ohm_m2": 8.15, "resistivity_times_mean_free_path_along_worst_axis_1e-16_ohm_m2": 13.2}, "structure": {"cell": {"a": 4.636, "c": 3.263}, "sites": [["Hf", "2e", 0, 0.5, 0.5], ["Mo", "1a", 0, 0, 0], ["Ir", "1c", 0.5, 0.5, 0]], "relaxed_in": "r²SCAN", "starting_structure": "a calculated one from the Open Quantum Materials Database"}, "ground_state": {"method": "r²SCAN", "program": "dft", "energy_above_hull_meV_per_atom": 25, "magnetic_order": "none"}, "notes_on_the_results": {"notes": ["The plasma frequency is 4.64 eV in the ab plane and 5.87 along c, with a root mean square of 5.08. On their own k-mesh, these sums have 0.70 states per eV and atom at the Fermi level.", "The resistivity times λ is 13.2 × 10⁻¹⁶ Ω m² in the ab plane and 8.15 along c, with a harmonic mean of 11.0.", "The remaining notes are on the crystal's structure and ground state.", "Another structure of this formula, one from the Materials Project in space group Fm-3m, lies 13 meV per atom below the crystal."]}, "run_times": {"this_property": ["r²SCAN single point with band energies, 5 runs (4 atoms, 576 k-points): from 11 s (bands at 110 k-points) to 17 s (bands at 320 k-points) on 4 vCPUs (AMD EPYC), summing to 72 s.", "BoltzTraP2, band interpolation and Boltzmann transport, 3 runs (4 atoms, 6 bands): from 10 s (272 irreducible k-points) to 12 s (660 irreducible k-points) on 4 vCPUs (AMD EPYC), summing to 33 s.", "Together these used 7.0 vCPU-minutes."]}}